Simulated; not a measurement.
{"material": "amorphous In₄₁Sn₃₀Mg₁₇Ge₁₂ oxide", "family": "amorphous oxide semiconductors", "design": {"base": "In", "second": "Mg", "second_percent": 17, "third": "Sn", "third_percent": 30, "fourth": "Ge", "fourth_percent": 12}, "nominal_atomic_percent": {"Ge": 4.57, "In": 15.62, "Mg": 6.48, "O": 61.9, "Sn": 11.43}, "method": "One cell of this glass, which learned potentials quenched from the melt and DFT then relaxed. One cell's values scatter about the glass's. Springs kept the hot anions from pairing. So fast a quench leaves more disorder than a real glass has, and the composition may really crystallise or unmix. VASP then calculated the cells in r²SCAN+rVV10 at one k-point, without spin. A cell counts as relaxed if no force is over 0.15 eV/Å. A learned potential proposes how the ions follow a strain or a field, and directions in which it slides are pinned. That can leave one cell's modulus a fifth too high. The moduli are Voigt's averages, an upper bound. Neighbours are counted within 1.32 times the cation's usual distance to its three nearest anions, and their means are over the cations. The mean bond length averages each kind of bond's median. The formation energy is from the elements' crystals and molecules, whose runs had their own cutoff and k-meshes, with no correction. The electrons' responses are plain r²SCAN's. ε∞ is from our DFT code, by perturbation theory on a 3×3×3 mesh, with the cells as VASP had relaxed them. The ions' part of κ is VASP's, with Born charges from a finite field at one k-point. The spectrum is VASP's, of independent electrons on a 3×3×3 mesh, with the empty bands raised by HSE06's shift. Tauc's line is fitted where α is 30,000 to 200,000 per cm, and no gap is given where it ends well below the cells' lowest transitions. The index is at 633 nm, from our DFT code's ε∞, with that spectrum's dispersion.", "check_against_measurements": {"summary": "Against measurements on dense films and bulk glasses of oxides and oxynitrides, this method's mean error, and its root-mean-square error in a change, were: density 1% low and 5% (45 cases); Young's modulus 18% low and 21% (29 cases); index 1% high and 3% (34 cases); dielectric constant κ 3% low and 37% (76 cases); Tauc gap 13% low and 23% (31 cases, and 1 with no value). Over amorphous materials of all sorts, they were 1% high and 2% for 50 bond lengths, and 1% high and 13% for 53 coordination numbers. No formation energy or thermal conductivity was compared. Those cases had ε∞ from VASP's finite field at one k-point, so the index and κ with our DFT code's ε∞ haven't been compared with measurements.", "properties": {"density": {"bar": "met", "least_change_taken_as_resolved": "12%"}, "Young's modulus": {"bar": "missed, with an error in a change of 21% (23% among films), against a bar of 11% and 64% for predicting no change", "least_change_taken_as_resolved": "26%"}, "refractive index": {"bar": "missed, with an error in a change of 4.1% among films, against a bar of 3.5% and 19% for predicting no change", "least_change_taken_as_resolved": "7%"}, "dielectric constant κ": {"bar": "missed, with an error in a change of 37% (45% among films), against a bar of 15% and 90% for predicting no change", "least_change_taken_as_resolved": "57%"}, "mean bond length": {"bar": "missed, with an error in a change of 2.7% among films, against a bar of 2% and 22% for predicting no change", "least_change_taken_as_resolved": "4%"}, "mean coordination number": {"bar": "missed, with an error in a change of 13% (15% among films), against a bar of 10% and 69% for predicting no change", "least_change_taken_as_resolved": "17%"}}}, "atoms_in_the_cell": {"Ge": 5, "In": 16, "Mg": 7, "O": 63, "Sn": 11}, "density_g_per_cm3": 5.969, "youngs_modulus_gpa": 108.66, "mean_coordination": 5.487, "mean_bond_length_angstrom": 2.077, "formation_energy_ev_per_atom": -1.942, "static_dielectric_constant": 13.012, "refractive_index": 2.033, "bulk_modulus_gpa": 101.021, "shear_modulus_gpa": 41.136, "electronic_dielectric_constant": 3.958, "hse06_gap_between_levels_at_gamma_ev": 2.602, "failures": [], "structure_from_the_learned_potential": {"cubic_cell_side_angstrom": 10.919, "positions_angstrom": {"Ge": [[1.921, 9.216, 8.334], [0.341, 10.31, 4.044], [2.896, 3.204, 0.547], [5.544, 4.906, 0.986], [3.727, 0.239, 6.197]], "In": [[10.595, 6.746, 3.715], [4.881, 9.113, 2.169], [9.3, 2.073, 9.414], [0.352, 2.805, 3.837], [9.578, 5.242, 8.823], [3.476, 3.113, 5.203], [5.887, 8.744, 6.75], [1.913, 3.045, 8.147], [6.544, 0.855, 4.218], [7.474, 6.917, 2.132], [1.977, 8.244, 1.686], [7.567, 9.631, 10.775], [9.476, 9.323, 7.956], [2.101, 5.907, 10.03], [1.007, 0.367, 10.491], [10.367, 4.659, 1.015]], "Mg": [[5.067, 6.346, 3.969], [10.909, 0.828, 6.957], [7.92, 4.074, 3.241], [10.05, 4.083, 5.988], [5.251, 2.831, 9.312], [4.789, 7.268, 10.055], [8.551, 9.436, 4.847]], "O": [[6.095, 7.922, 3.241], [0.945, 7.577, 5.32], [7.164, 2.297, 2.712], [0.026, 0.763, 2.99], [6.155, 3.483, 0.136], [8.569, 8.523, 1.396], [7.126, 2.235, 8.687], [10.333, 10.246, 5.53], [1.492, 7.534, 8.388], [6.187, 5.114, 2.651], [1.415, 4.237, 0.396], [3.219, 6.972, 6.275], [2.654, 1.623, 6.641], [3.072, 10.059, 1.709], [9.993, 0.919, 0.192], [6.187, 6.406, 0.334], [5.278, 0.25, 2.545], [8.304, 10.817, 3.429], [6.838, 10.127, 8.818], [9.076, 0.477, 7.834], [6.976, 10.329, 5.792], [0.248, 4.879, 4.523], [4.448, 9.603, 5.359], [9.268, 3.437, 7.669], [0.265, 8.857, 3.098], [4.928, 0.381, 7.545], [2.747, 10.265, 9.503], [0.392, 10.087, 8.359], [7.128, 2.039, 5.923], [9.219, 3.883, 10.409], [7.629, 5.584, 7.863], [4.686, 8.531, 8.441], [5.06, 1.068, 10.359], [8.116, 4.566, 5.288], [5.352, 3.779, 7.512], [10.11, 6.027, 6.817], [3.05, 7.434, 0.106], [2.017, 1.611, 0.951], [2.13, 10.489, 4.289], [8.711, 7.45, 4.379], [0.713, 9.281, 0.255], [2.345, 2.51, 3.58], [3.298, 3.035, 9.724], [2.46, 9.799, 6.75], [5.524, 9.113, 0.12], [3.799, 4.83, 0.848], [8.999, 5.561, 2.365], [0.501, 1.727, 8.841], [0.416, 6.75, 1.732], [5.995, 6.779, 5.978], [4.632, 4.775, 5.028], [8.132, 8.356, 6.812], [7.571, 0.611, 0.677], [3.385, 7.705, 3.313], [4.176, 2.478, 1.755], [4.008, 5.841, 8.875], [10.548, 6.274, 10.337], [0.019, 2.374, 5.791], [2.559, 4.432, 6.639], [0.937, 4.945, 8.473], [9.706, 3.035, 2.454], [9.008, 8.53, 9.76], [4.446, 1.24, 4.817]], "Sn": [[4.472, 5.517, 6.957], [3.129, 0.901, 2.652], [7.319, 3.673, 7.1], [1.294, 6.168, 6.768], [10.202, 7.962, 0.386], [4.799, 10.278, 9.437], [5.953, 1.695, 1.146], [7.092, 0.658, 7.411], [9.087, 1.105, 2.025], [2.735, 8.523, 5.045], [8.129, 6.489, 6.076]]}}, "structure_relaxed_by_dft": {"cubic_cell_side_angstrom": 10.922, "positions_angstrom": {"Ge": [[1.947, 9.219, 8.346], [0.336, 10.32, 4.056], [2.891, 3.199, 0.564], [5.548, 4.926, 0.992], [3.725, 0.244, 6.189]], "In": [[10.605, 6.738, 3.716], [4.883, 9.114, 2.158], [9.303, 2.049, 9.413], [0.347, 2.806, 3.811], [9.592, 5.221, 8.818], [3.469, 3.125, 5.206], [5.871, 8.747, 6.751], [1.913, 3.045, 8.157], [6.538, 0.852, 4.216], [7.49, 6.94, 2.174], [1.969, 8.248, 1.693], [7.576, 9.635, 10.762], [9.517, 9.304, 7.922], [2.142, 5.883, 10.057], [1.01, 0.362, 10.496], [10.359, 4.659, 1.014]], "Mg": [[5.044, 6.347, 3.957], [10.905, 0.833, 6.962], [7.924, 4.069, 3.242], [10.066, 4.076, 5.977], [5.256, 2.853, 9.316], [4.795, 7.301, 10.064], [8.542, 9.43, 4.844]], "O": [[6.084, 7.934, 3.257], [0.946, 7.567, 5.335], [7.156, 2.299, 2.718], [0.019, 0.759, 2.987], [6.162, 3.499, 0.14], [8.573, 8.534, 1.386], [7.126, 2.232, 8.683], [10.329, 10.239, 5.549], [1.496, 7.535, 8.406], [6.19, 5.12, 2.662], [1.409, 4.237, 0.427], [3.23, 6.99, 6.293], [2.666, 1.64, 6.647], [3.067, 10.058, 1.728], [9.994, 0.886, 0.189], [6.184, 6.439, 0.353], [5.284, 0.245, 2.535], [8.312, 10.822, 3.432], [6.824, 10.127, 8.816], [9.077, 0.457, 7.845], [6.97, 10.326, 5.786], [0.242, 4.863, 4.493], [4.449, 9.608, 5.345], [9.279, 3.424, 7.659], [0.271, 8.855, 3.12], [4.932, 0.385, 7.539], [2.754, 10.285, 9.517], [0.41, 10.087, 8.36], [7.135, 2.032, 5.919], [9.237, 3.855, 10.402], [7.639, 5.573, 7.863], [4.653, 8.554, 8.441], [5.059, 1.095, 10.359], [8.122, 4.567, 5.285], [5.352, 3.78, 7.506], [10.121, 6.026, 6.813], [3.056, 7.451, 0.109], [2.012, 1.604, 0.962], [2.128, 10.51, 4.304], [8.708, 7.443, 4.365], [0.708, 9.283, 0.26], [2.343, 2.514, 3.583], [3.297, 3.055, 9.735], [2.47, 9.809, 6.754], [5.524, 9.129, 0.112], [3.796, 4.837, 0.854], [9.0, 5.56, 2.364], [0.501, 1.723, 8.845], [0.413, 6.755, 1.727], [6.001, 6.781, 5.99], [4.63, 4.781, 5.03], [8.14, 8.357, 6.795], [7.567, 0.613, 0.669], [3.373, 7.693, 3.321], [4.175, 2.475, 1.763], [4.037, 5.85, 8.89], [10.516, 6.259, 10.343], [0.009, 2.354, 5.764], [2.557, 4.452, 6.647], [0.943, 4.947, 8.497], [9.69, 3.027, 2.435], [9.028, 8.552, 9.74], [4.444, 1.251, 4.805]], "Sn": [[4.483, 5.528, 6.963], [3.134, 0.899, 2.668], [7.325, 3.664, 7.095], [1.307, 6.178, 6.797], [10.2, 7.957, 0.367], [4.8, 10.305, 9.44], [5.955, 1.703, 1.147], [7.098, 0.649, 7.408], [9.088, 1.095, 2.015], [2.733, 8.526, 5.048], [8.133, 6.486, 6.075]]}}, "run_times": ["r²SCAN response to a field in our DFT code, 4 runs (100 to 103 atoms): 27 to 33 s each on one H100."]}